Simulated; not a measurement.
{"formula": "Ca3Al3SbSi2O14", "space_group": "P321", "property": "electronic permittivity and Born charges", "method": {"name": "HSE06 perturbation theory, with the ions held, on the structure from r²SCAN", "program": "dft", "known_error": "In our tests of HSE06 on 19 crystals without moments, the electronic permittivity was typically 2% from the measured one, and at worst 35% too low."}, "notes": ["The indices and the reflectance, at normal incidence, hold well below the gap and above the vibrations, and the polarisability is by Clausius and Mossotti's relation. A single permittivity is a mean over directions, and the single index and the reflectance follow from the mean electronic permittivity. The principal indices are listed lowest first, and the birefringence is their spread.", "Tensors have x along a and y in the plane of a and b, and a Born tensor is that of the atom at its site's listed position, with a row for each direction of the field. An element's sites are numbered in the structure's order.", "The structure's stability wasn't tested in HSE06.", "The values leave out spin–orbit coupling.", "The remaining notes are on the crystal's structure and ground state.", "The gap in r²SCAN is typically 20 to 30% too narrow, by our tests."], "values": {"electronic_permittivity": 2.87, "refractive_index": 1.69, "principal_refractive_indices": [1.689, 1.689, 1.701], "birefringence": 0.012, "reflectance_below_the_gap": 0.066, "electronic_polarisability_Å3_per_formula_unit": 25.1, "electronic_permittivity_tensor": [[2.85, 0, 0], [0, 2.85, 0], [0, 0, 2.89]], "born_charges_e": [{"site": "Ca", "mean": 2.45, "tensor": [[2.62, 0, 0], [0, 2.4, -0.06], [0, -0.01, 2.33]]}, {"site": "Al", "mean": 2.81, "tensor": [[3.02, 0, 0], [0, 2.52, 0.26], [0, -0.16, 2.88]]}, {"site": "Sb", "mean": 4.28, "tensor": [[4.03, 0, 0], [0, 4.03, 0], [0, 0, 4.77]]}, {"site": "Si", "mean": 3.01, "tensor": [[3.0, -0.01, 0], [0.01, 3.0, 0], [0, 0, 3.03]]}, {"site": "O1", "mean": -1.8, "tensor": [[-1.63, 0.02, 0], [-0.02, -1.63, 0], [0, 0, -2.14]]}, {"site": "O2", "mean": -1.89, "tensor": [[-1.64, 0.02, 0.24], [0, -1.98, 0.33], [0.27, 0.28, -2.06]]}, {"site": "O3", "mean": -1.86, "tensor": [[-2.4, 0.21, -0.09], [0.19, -1.52, -0.1], [-0.1, -0.1, -1.64]]}]}, "structure": {"cell": {"a": 8.019, "c": 4.92}, "sites": [["Ca", "3e", 0.4254, 0, 0], ["Al", "3f", 0.7441, 0, 0.5], ["Sb", "1a", 0, 0, 0], ["Si", "2d", "1/3", "2/3", 0.4586], ["O", "2d", "1/3", "2/3", 0.7836], ["O", "6g", 0.0928, 0.227, 0.7608], ["O", "6g", 0.1562, 0.6849, 0.323]], "relaxed_in": "r²SCAN", "starting_structure": "a calculated one from the Materials Cloud three-dimensional crystals database, as copied in the data set Massive Atomic Diversity"}, "ground_state": {"method": "r²SCAN", "program": "dft", "energy_above_hull_meV_per_atom": 3, "magnetic_order": "none"}, "run_times": {"this_property": ["HSE06 single point (23 atoms, 9 k-points): 12 s on 16 vCPUs (AMD EPYC).", "HSE06 DFPT permittivity and Born charges with their ground state (23 atoms, 9 k-points): 2.3 min on 16 vCPUs (AMD EPYC).", "Together these used 40 vCPU-minutes."]}}